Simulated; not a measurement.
{"formula": "V5O9", "space_group": "P-1", "property": "magnetic moments under pressure", "method": {"name": "r²SCAN+U (U = 1 eV on V), from cells of slightly less and more volume with the shape and atoms relaxed, at 0 K", "program": "dft", "known_error": "In our tests of r²SCAN on three strongly magnetic metals, the net moment's fall with pressure was within 12% of the measured one in two of them, but three times too small in YFe₂, and in 29 crystals whose d ln m/d ln V was 1 or more, another meta-GGA found no magnetic order in half, and typically differed by a factor of two in the rest."}, "notes": ["The remaining notes are on the crystal's structure and ground state.", "r²SCAN+U can choose the wrong magnetic order, or give one to a crystal that really has none."], "caution": "The crystal's structure or ground state is in some doubt; see the notes after the results.", "structure": {"cell": {"a": 5.5, "b": 6.962, "c": 8.404, "alpha": 70.55, "beta": 74.75, "gamma": 71.83}, "sites": [["V", "1a", 0, 0, 0], ["V", "1c", 0, 0.5, 0], ["V", "2i", 0.2659, 0.1833, 0.5754], ["V", "2i", 0.2782, 0.6776, 0.5833], ["V", "2i", 0.3599, 0.6634, 0.1963], ["V", "2i", 0.3593, 0.145, 0.2124], ["O", "2i", 0.0282, 0.688, 0.756], ["O", "2i", 0.0636, 0.7021, 0.4194], ["O", "2i", 0.0907, 0.696, 0.0788], ["O", "2i", 0.2526, 0.9631, 0.136], ["O", "2i", 0.2873, 0.996, 0.7943], ["O", "2i", 0.3113, 0.9643, 0.4647], ["O", "2i", 0.3719, 0.3498, 0.9772], ["O", "2i", 0.4086, 0.3488, 0.3269], ["O", "2i", 0.4189, 0.3678, 0.633]], "relaxed_in": "r²SCAN+U (U = 1 eV on V)", "starting_structure": "a measured one from the Crystallography Open Database"}, "values": {"log_moment_slope_with_log_volume": 0.09, "hydrostatic_bulk_modulus_GPa": 193}, "ground_state": {"method": "r²SCAN+U", "program": "dft", "energy_above_hull_meV_per_atom": 1, "magnetic_order": "ferromagnetic"}, "notes_on_the_results": {"notes": ["With 2% less and more volume (steps of 0.02 in ln V), and the shape and atoms relaxed, in the same magnetic order, the pressure changes by +4.08 and −3.66 GPa, which is a bulk modulus of 193 GPa. Each 1% of volume changes a by 0.32%, b by 0.32% and c by 0.34%, and the angles too.", "The integral of the spin density's size, which is 0.60 μB per atom, changes by −0.22% when squeezed and by +0.15% when stretched, so d ln m/d ln V is 0.09. The net moment doesn't change.", "The remaining notes are on the crystal's structure and ground state.", "The crystal comes out as a metal with its U, which suits insulators: a U favours moments, and an order of charges or orbitals that would open a gap can be missed."]}, "run_times": {"this_property": ["r²SCAN+U relaxation in a fixed cell, 11 runs (28 atoms, 336 k-points, spin-polarised): from 8.2 min (3 steps) to 39 min (9 steps) on 16 vCPUs, summing to 4.0 h."]}}